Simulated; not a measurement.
{"formula": "Nb3Fe8Ga", "space_group": "P3m1", "property": "relaxed structure and formation energy", "method": {"name": "r²SCAN", "program": "dft", "known_error": "On magnetic metals in our tests, it missed measured formation enthalpies by 0.08 eV per atom and volumes by 2% on average. Its competing phases and elements may have used any of our builds. Put on one zero, their energies agreed within 0.13 meV per atom in nine of ten, but about one magnetic run in fifty ended in another state."}, "notes": ["A learned potential took the relaxation's first steps, and DFT finished it. No distortion of lower symmetry was looked for, except any that an order of spins or orbitals brings, so the crystal may be unstable against one.", "The hull is built from a list of measured and predicted phases of these elements, in the same method. Most of those were relaxed by a learned potential and then loosely by DFT, which in a few left the potential's cell as it was.", "In our tests the cohesive energies of 22 transition metals missed by 0.4 eV per atom on average, and a compound carries its elements' errors in proportion.", "The states at the Fermi level are averaged over about 0.1 eV.", "A label such as Nb1 counts that element's sites, in the structure's order.", "The formation energy is relative to bcc Nb, ferromagnetic bcc Fe and α-Ga.", "r²SCAN puts the magnetic metals Cr, Fe and Co too low in energy beside many of their compounds, so one that has been made can seem unstable, most of all where that element is among its competing phases. In our tests, the formation energies of CoSb, Co₂P, Zr₂Co, HfCo₂, FeGe, FeSi and Cr₃Si lay about 0.1 to 0.2 eV per atom above measured ones, but those of Pt's alloys with Cr or Fe (CrPt₃, FePt, FePt₃ and Fe₃Pt) lay about as far below.", "r²SCAN can give a metal moments that are too large, or that the real one lacks, and can choose the wrong order."], "caution": "Some of these results are doubtful; see the notes after them.", "structure": {"cell": {"a": 4.852, "c": 7.876}, "sites": [["Nb", "1a", 0, 0, 0], ["Nb", "1a", 0, 0, 0.385], ["Nb", "1b", "1/3", "2/3", 0.5092], ["Fe", "1c", "2/3", "1/3", 0.4429], ["Fe", "1c", "2/3", "1/3", 0.9426], ["Fe", "3d", 0.4972, 0.5028, 0.1933], ["Fe", "3d", 0.8347, 0.1653, 0.694], ["Ga", "1b", "1/3", "2/3", 0.8847]], "relaxed_in": "r²SCAN", "before_relaxation": {"source": "a calculated one, made by putting other elements into a structure from the Materials Project or the Crystallography Open Database and relaxing it with the learned potential PET-OMat", "space_group": "P3m1", "cell": {"a": 4.769, "c": 7.864}, "sites": [["Nb", "1a", 0, 0, 0], ["Nb", "1a", 0, 0, 0.3756], ["Nb", "1b", "1/3", "2/3", 0.5174], ["Fe", "1c", "2/3", "1/3", 0.4369], ["Fe", "1c", "2/3", "1/3", 0.9433], ["Fe", "3d", 0.4965, 0.5035, 0.1924], ["Fe", "3d", 0.8348, 0.1652, 0.6915], ["Ga", "1b", "1/3", "2/3", 0.8834]]}}, "values": {"formation_energy_eV_per_atom": -0.031, "energy_above_hull_meV_per_atom": 77, "cohesive_energy_eV_per_atom": 4.99, "band_gap_eV": 0.0, "states_at_fermi_level_per_eV_per_atom": 0.76, "unenhanced_sommerfeld_coefficient_mJ_per_K2_per_mol_of_atoms": 1.8, "density_g_per_cm3": 8.22, "volume_Å3_per_atom": 13.38, "magnetic_order": "ferrimagnetic", "kind_of_order_is_decided_in_this_method": false, "net_moment_μB_per_formula_unit": 16.24, "dimensions_of_bonding": 3, "is_polar": true, "nearest_neighbours_Å": {"Fe–Fe": 2.38, "Nb–Fe": 2.78, "Fe–Ga": 2.79}, "neighbours": {"Nb1": "12 Fe (3 at 2.78, 3 at 2.84 and 6 at 2.86 Å), 3 Ga at 2.94 Å and 1 Nb at 3.03 Å", "Nb2": "12 Fe (3 at 2.80, 3 at 2.84 and 6 at 2.86 Å) and 4 Nb (3 at 2.97 and 1 at 3.03 Å)", "Nb3": "12 Fe (6 at 2.83, 3 at 2.84 and 3 at 2.85 Å), 1 Ga at 2.96 Å and 3 Nb at 2.97 Å", "Fe1": "6 Fe at 2.43 Å and 6 Nb (3 at 2.84 and 3 at 2.85 Å) [icosahedron]", "Fe2": "6 Fe (3 at 2.41 and 3 at 2.43 Å), 3 Nb at 2.84 Å and 3 Ga at 2.84 Å [icosahedron]", "Fe3": "6 Fe (2 at 2.38, 2 at 2.43 and 2 at 2.47 Å), 1 Ga at 2.79 Å and 5 Nb (1 at 2.84 and 4 at 2.86 Å) [icosahedron]", "Fe4": "6 Fe (3 at 2.41, 1 at 2.43 and 2 at 2.45 Å), 4 Nb (1 at 2.78, 1 at 2.80 and 2 at 2.83 Å) and 2 Ga at 2.85 Å [icosahedron]", "Ga": "12 Fe (3 at 2.79, 3 at 2.84 and 6 at 2.85 Å) and 4 Nb (3 at 2.94 and 1 at 2.96 Å)"}, "lowest_mixture_of_other_formulas": [{"formula": "NbFe5", "space_group": "F-43m", "share_of_atoms": 0.75, "formation_energy_eV_per_atom": -0.019, "structure_is_from": "Alexandria"}, {"formula": "Nb3Ga2", "space_group": "P4/mbm", "share_of_atoms": 0.208, "formation_energy_eV_per_atom": -0.449, "structure_is_from": "the Materials Project"}, {"formula": "Fe", "share_of_atoms": 0.042}], "energy_above_that_mixture_meV_per_atom": 77}, "notes_on_the_results": {"notes": ["Another structure of this formula, one from Alexandria in space group R3m, lies 15 meV per atom below the crystal. That structure has a formation energy of −0.046 eV per atom and 13.3 Å³ per atom, and is listed with 12 atoms in its primitive cell. On its own mesh of k-points, that structure's gap is zero in r²SCAN.", "The magnetic order is undecided, since the lowest states are too close to rank with confidence."]}, "run_times": {"relaxation_and_ground_state": ["The learned potential PET-OMat, first guess at the structure, which DFT may not use (12 atoms): 10 s on 4 vCPUs (AMD EPYC).", "r²SCAN single point, 2 runs (12 atoms, spin-polarised): 31 s (75 k-points) and 89 s (320 k-points, light settings) on 4 vCPUs (AMD EPYC).", "r²SCAN relaxation, 4 runs (spin-polarised): from 23 s (12 atoms, 288 k-points, 6 steps) to 1.7 min (24 atoms, 135 k-points, 7 steps) on 16 vCPUs (AMD EPYC), summing to 3.0 min.", "r²SCAN single point, 9 runs (12 atoms, 320 k-points, light settings): from 17 s to 41 s (spin-polarised) on 4 vCPUs (AMD EPYC), summing to 4.7 min.", "r²SCAN single point, 17 runs (spin-polarised): from 13 s (12 atoms, 384 k-points, light settings) to 93 s (24 atoms, 256 k-points, light settings) on 16 vCPUs (AMD EPYC), summing to 9.5 min.", "r²SCAN single point with band energies (12 atoms, 800 k-points, bands at 190 k-points, spin-polarised): 49 s on 16 vCPUs (AMD EPYC).", "Together these used 4.0 vCPU-hours."]}}